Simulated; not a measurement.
{"formula": "Pu4MoO10", "space_group": "R-3m", "property": "refractive index and optical absorption", "method": {"name": "r²SCAN by independent particles, moved to HSE06's gap, without excitons, local fields, phonons or spin–orbit coupling", "program": "dft", "known_error": "We have no test on magnets, and in our tests on 54 other crystals with direct gaps over 1.2 eV, it missed the refractive index measured below the gap by 3% on average."}, "notes": ["Spin–orbit coupling, which is left out, splits a partly filled f shell, and may change the gap and this spectrum markedly.", "The onsets share the error of HSE06's gap. We have no test on such magnets, and in our tests on four magnetic dioxides of actinides HSE06 missed the measured gap by 0.3 eV on average.", "The remaining notes are on the crystal's structure and ground state.", "A partly filled 5f shell has several states in r²SCAN, and a calculation can end in one that is up to 0.1 eV per atom above the lowest, with another gap and another ranking of the magnetic orders.", "r²SCAN puts the filled 5f levels of plutonium too high and the empty ones too low, so the real gap may be much wider than r²SCAN's, as it was by 1.5 to 2 eV in our tests of three dioxides.", "r²SCAN can choose the wrong magnetic order, or give one to a crystal that really has none."], "caution": "Some of these results are doubtful; see the notes after them.", "structure": {"cell": {"a": 3.756, "c": 46.005}, "sites": [["Pu", "6c", 0, 0, 0.2015], ["Pu", "6c", 0, 0, 0.3962], ["Mo", "3a", 0, 0, 0], ["O", "6c", 0, 0, 0.0447], ["O", "6c", 0, 0, 0.1489], ["O", "6c", 0, 0, 0.2532], ["O", "6c", 0, 0, 0.3454], ["O", "6c", 0, 0, 0.448]], "relaxed_in": "r²SCAN", "starting_structure": "a calculated one from the Alexandria database"}, "values": {"refractive_index_at_long_wavelengths": 2.58, "electronic_permittivity": 6.67, "refractive_index_at_589_nm": 2.96, "refractive_index_at_589_nm_by_polarisation": {"across c": 2.96, "along c": 3.0}, "birefringence_at_long_wavelengths": 0.159, "birefringence_at_589_nm": 0.526, "abbe_number": null, "onset_of_direct_absorption_at_1_per_μm_eV": 1.76, "onset_above_band_gap_eV": 0.11, "onset_of_direct_absorption_at_10_per_μm_eV": 1.84, "direct_absorption_at_589_nm_per_μm": 12, "efficiency_of_an_ideal_solar_cell_0.5_μm_thick_by_direct_absorption_percent": 26.1}, "ground_state": {"method": "r²SCAN", "program": "dft", "energy_above_hull_meV_per_atom": 68, "magnetic_order": "antiferromagnetic"}, "notes_on_the_results": {"notes": ["Every transition is moved up by 1.11 eV, which makes the least direct gap 1.67 eV, as in HSE06. That is also its band gap, to within 0.02 eV.", "The transition across r²SCAN's least direct gap is forbidden or nearly so: its Kane energy 2|p|²/m is under 0.01 eV. No transition at that point up to 3.0 eV higher has a mean Kane energy of 1 eV.", "Some polarisation reaches 1 per μm at 1.75 eV, and at 2.00 eV all of them do, a spread of 0.25 eV. By axis, it is first reached at 1.79 eV across c and 1.75 eV along c.", "Up to 9 eV, the mean ε₂, smoothed by 0.1 eV, has peaks of 3.6 at 2.2 eV, 2.9 at 3.1 eV, 5.1 at 5.1 eV and 6.2 at 7.4 eV.", "Light of 589 nm lies above the direct gap, so the index there is the real part of a complex one, which we haven't tested and which can change fast with the wavelength. The mean index doesn't rise from 656 nm to 486, where it is 2.92 and 2.51, so it has no Abbe number.", "Sunlight (AM1.5G) offers 23.9 mA/cm² above the band gap of 1.65 eV, of which a film 500 nm thick on a mirror, with no reflection at its front, absorbs 21.0. With only the radiative loss of a perfect absorber with that gap, a film's efficiency would be 26.1%. That is as uncertain as the absorption near the edge.", "The shift exceeds the gap that it corrects, so the strength of the absorption near the edge is uncertain. Where that absorption is strong, the index is uncertain too, even at long wavelengths. In a magnet one shift for all transitions is crude, and those within an ion's own shell, which colour many such crystals, are missing. Its magnetic order, with its orbitals, has less symmetry than the given structure, and so adds to any difference between polarisations. Domains, or warmth, would average that part out. With Pu, spin–orbit coupling could lower the edge by anything from almost nothing to about 1.2 eV, and no value from this spectrum is corrected for that. If p, d or f levels of Pu form a band edge, spin–orbit coupling mixes them, which can brighten a weak or forbidden transition, though not one that parity forbids, and can shrink the spread between polarisations. r²SCAN misplaces the f levels of Pu, so the transitions from or to them are unreliable.", "The order of its spins splits polarisations that the given structure makes alike, so the spread of the onsets is unsure, and the birefringence may owe something to that order.", "HSE06 can hold up moments and open a false gap in a compound of a 4d or 5d metal that is really a metal, as many ruthenates and molybdates are.", "The remaining notes are on the crystal's structure and ground state.", "The ground state's moments on plutonium are the spins alone, without the orbital moments that spin–orbit coupling brings. The real moments on plutonium, and their order, may be quite different, or they may vanish.", "In its magnetic order, a distortion strains the crystal by up to 0.2% and shifts atoms by up to 0.03 Å, which is averaged out in the structure that is given.", "A further run with spin–orbit coupling ended with markedly other moments than the ground state's, which may or may not be the coupling's doing."]}, "run_times": {"this_property": ["HSE06 single point with band energies, 2 runs (30 atoms, 24 k-points, bands at 5 k-points, spin-polarised): 34 to 41 min each on 16 vCPUs (Intel Xeon).", "PBEsol+U single point, 2 runs (30 atoms, 8 k-points, spin-polarised): 8.0 to 11 min each on 4 vCPUs (Intel Xeon).", "PBEsol+U search for the lowest filling of the orbitals (30 atoms, 8 k-points, spin-polarised, light settings): 13 min on 4 vCPUs (Intel Xeon).", "r²SCAN single point with independent-particle optics, 2 runs (30 atoms, 100 k-points, spin-polarised): 2.9 min (1 k-point for the optics, 144 empty bands) and 44 min (190 empty bands, k·p interpolation between the k-points) on 16 vCPUs (Intel Xeon).", "Together these used 35 vCPU-hours."]}}